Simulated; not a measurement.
{"formula": "NiWO4", "space_group": "P2/c", "property": "the optical frequencies, with the atoms that move in each", "method": {"name": "lattice dynamics at Γ, starting from the crystal as relaxed in B3LYP", "program": "our DFT code", "run_in": "B3LYP", "as_run": ["Our DFT code calculated the vibrations at Γ by perturbation theory in B3LYP, for the relaxed crystal, in its magnetic order. The force constants come from a coarser k-mesh than usual, on which soft polar vibrations come out too soft."], "in_general": "The harmonic frequencies at the zone centre of the primitive cell are calculated in the ground state's own method and magnetic order, for a metal or an insulator. They leave out the longitudinal shift, anharmonicity and the rest of the zone, so they can't show that a crystal is stable. Against 15 or more crystals' measurements, r²SCAN's and HSE06's highest frequency was typically 2 or 3% off, more if soft. Our DFT code gives the force constants, or VASP the forces on displaced atoms, from which our own scripts take them. The scripts impose the crystal's symmetry and the acoustic sum rule, and find the modes."}, "notes": ["Our DFT code calculated the vibrations at Γ by perturbation theory in B3LYP, for the relaxed crystal, in its magnetic order. The force constants come from a coarser k-mesh than usual, on which soft polar vibrations come out too soft."], "structure": {"cell": {"a": 4.646, "b": 5.733, "c": 4.952, "beta": 90.07}, "sites": [["Ni", "2e", 0, 0.1592, 0.25], ["W", "2f", 0.5, 0.6797, 0.25], ["O", "4g", 0.2429, 0.1251, 0.5983], ["O", "4g", 0.2832, 0.3911, 0.0665]], "relaxed_in": "B3LYP", "starting_structure": "a measured one from the Crystallography Open Database"}, "values": {"lowest_optical_vibration_at_Γ_in_cm⁻¹": 92, "highest_vibration_at_Γ_without_the_longitudinal_shift_in_cm⁻¹": 889}, "notes_on_the_results": {"notes": ["Optical vibrations at Γ in cm⁻¹, each with the element that has the largest share of its kinetic energy: 92 (86% W), 151 (64% W), 166 (59% Ni), 180 (48% Ni), 197 (62% Ni), 206 (70% Ni), 208 (80% Ni), 211 (69% Ni), 217 (71% O), 261 (83% O), 275 (72% O), 278 (38% Ni), 296 (83% O), 309 (98% O), 329 (94% O), 334 (85% O), 348 (97% O), 360 (98% O), 368 (91% O), 424 (99% O), 437 (97% O), 439 (100% O), 496 (97% O), 501 (99% O), 539 (100% O), 541 (89% O), 649 (98% O), 656 (96% O), 689 (96% O), 723 (90% O), 752 (92% O), 856 (99% O), 889 (97% O). In a polar crystal these are the transverse frequencies.", "Each element's frequency in cm⁻¹, if one of its atoms moved in every primitive cell, all in step, with the other atoms held, as a root mean square over sites and directions: Ni 205, W 247 and O 512. The root mean square of all the frequencies at Γ, with the three acoustic ones as zero, is 438 cm⁻¹."]}, "run_times": {"this_calculation": ["Our DFT code, B3LYP DFPT Γ-point phonons with their ground state (24 atoms, 18 k-points, spin-polarised): 75 min on 32 vCPUs (Intel Xeon)."]}}